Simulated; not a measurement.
{"subject": "a clean grain boundary", "material": "Hf (hcp)", "boundary": "(31-43) twin boundary", "method": "Plane-wave PAW DFT in our DFT code, at 0 K, without vibrations or spin–orbit coupling. The cell is a periodic bicrystal of 72 atoms, with two equivalent boundaries about 13 Å apart. r²SCAN relaxed its atoms (to 0.01 eV/Å, from a shaken start in place of the program's test for saddles) and its third vector, with the other two held at r²SCAN's bulk lattice. The boundary's energy is the bicrystal's excess over the perfect crystal, on the same k-points in the plane. The work of separation is the energy to part one boundary into two faces in the same repeat, so it has no plastic work and no larger reconstruction. The faces are as the cut leaves them, and may keep part of the boundary. r²SCAN relaxed the faces on a coarser mesh, and their energy is on the bicrystal's. The values in PBEsol and RPBE are single points on r²SCAN's structures, scaled evenly to each method's own bulk volume. The bicrystal's mesh has 52 k-points, a Gaussian smearing of 0.15 eV is extrapolated to none, and the smooth cutoff's middle is 450 eV in r²SCAN, 450 eV in PBEsol and 450 eV in RPBE. The search for lower electronic states was on for these energies.", "search": "Potentials only proposed the structures. 1,417 trials, many with annealing, varied the grains' slide and the boundary's number of atoms, in repeats of up to 2 coincidence cells. Most ran on the learned potential NEP89, and the learned potential PET-MAD ranked the best. The first two searches, which were independent, ended on the same energy. r²SCAN relaxed 5 candidates, and this is the lowest that ended soundly, or the simplest within 0.003 J/m² plus 0.7% of it. The cut is the weakest that the potential found among 65 flat and wavy ones, with the two weakest compared in r²SCAN.", "lab_check": "This sort missed its lab check, of clean boundaries in metals. The median of three of our higher-energy boundaries stood for a polycrystal. The energies were measured hot, and ours are at 0 K. Works of separation are unchecked.", "our_tests": "These are of samples from all our crystals. Of 62 boundaries searched again, about three times as long and from other seeds, 4 fell by 3 to 5% in energy and no other by over 1%. In 30, grains 1.7 times as thick changed the energy by 1.3% on average (at most 6.5%), and the excess volume by 0.03 Å (10% of its mean). Relaxing 13 again, with no symmetry and the program's own tolerances and test for saddles, left 12 within 0.5%, while one grain of the other transformed. On six, VASP's r²SCAN was within 3% of our DFT code's in the work of separation, and in the energy within 4%, or 0.003 J/m² for a twin of 0.02.", "doubts": ["Some of these results are doubtful; see the notes after them."], "geometry": {"relation": "The upper grain is the lower one turned by 180° about the boundary's normal.", "disorientation_deg": 56, "lower_grain's_directions": {"x": "[2-1-1-3]"}, "r²SCAN_lattice_constants_A": [3.198, 3.198, 5.047], "in_series": ["twins by 180° about the boundary's normal"]}, "boundary_energy_J_m2": {"r²SCAN": 0.919, "PBEsol": 0.856, "RPBE": 0.855}, "work_of_separation_J_m2": {"r²SCAN": 3.25, "PBEsol": 3.33, "RPBE": 2.71}, "agreement": "The methods agree on the sign of the boundary's energy, and span 7% of r²SCAN's value. The methods agree on the sign of the work of separation, and span 19% of r²SCAN's value.", "r²SCAN_plain_faces": {"about": "r²SCAN relaxed the perfect crystal's slab, 14 Å thick or more and in its smallest repeat, at the flat cut on this plane that the potential found weakest. Where the grains' planes differ, it's the mean of their two slabs. The work to those faces is the work of that cleaving less the boundary's energy.", "work_of_cleaving_the_perfect_crystal_J_m2": 4.15, "work_of_separation_to_those_faces_J_m2": 3.23}, "r²SCAN_form": {"about": "A bond joins atoms within 3.84 Å. An atom is disturbed if its nearest shells, of twelve or more atoms, lie, as a root mean square, over a tenth of the shortest bond from their places in either grain. A hole's radius is the distance from its middle to the nearest nucleus. Counts are for one boundary.", "excess_volume_A3_per_A2": 0.18, "repeat_in_coincidence_cells": 1, "repeat's_area_A2": 64.0, "the_boundary's_plane_is": "a glide plane", "disturbed_atoms_per_nm2": 31.3, "net_bonds_missing_per_nm2": 1.6, "bonds_cut_in_separation_per_nm2": 40.6, "shortest_distances_A": {"bicrystal": {"Hf–Hf": 2.87}, "bulk": {"Hf–Hf": 3.13}}, "roomiest_hole's_radius_A": {"bicrystal": 2.24, "bulk": 2.24}}, "r²SCAN_sites": {"about": "The 12 most disturbed of the boundary's unlike sites, and then the bulk's.", "columns": ["element", "height_over_the_boundary_A", "in_each_repeat", "bonds", "shortest_bond_A", "mean_bond_A", "voronoi_volume_A3"], "rows": [["Hf", 0.8, 2, 10, 2.89, 3.09, 21.7], ["Hf", 0.59, 2, 11, 2.87, 3.13, 21.7], ["Hf", 0.76, 2, 14, 3.07, 3.32, 23.7], ["Hf", 0.82, 2, 13, 3.04, 3.36, 25.1], ["Hf", 2.04, 2, 11, 2.87, 3.14, 22.1], ["Hf", 2.16, 2, 13, 2.93, 3.3, 23.7], ["Hf", 2.75, 2, 12, 2.97, 3.19, 22.0], ["Hf", 1.86, 2, 12, 2.89, 3.21, 22.6], ["Hf", 3.23, 2, 12, 2.95, 3.16, 22.0], ["Hf", 4.13, 2, 11, 2.89, 3.14, 22.4], ["Hf", 3.18, 2, 12, 3.05, 3.2, 23.1], ["Hf", 4.58, 2, 12, 3.05, 3.19, 22.9], ["Hf", "bulk", null, 12, 3.13, 3.16, 22.4]]}, "r²SCAN_other_forms": [{"repeat_in_coincidence_cells": 1, "boundary_energy_J_m2": 0.921, "excess_volume_A3_per_A2": 0.15}, {"repeat_in_coincidence_cells": 1, "boundary_energy_J_m2": 0.943, "excess_volume_A3_per_A2": 0.18}], "r²SCAN_structure": {"about": "The relaxed bicrystal, in Cartesian Å. One boundary lies at z = 12.76, and the other at about 0.", "cell": [[5.975, 0.0, 0.0], [1.694, 10.708, 0.0], [0.0, 0.0, 25.514]], "atoms": ["Hf 2.32 4.76 0.59", "Hf 5.32 5.46 0.76", "Hf 6.25 2.53 0.80", "Hf 1.48 7.76 0.82", "Hf 4.67 8.89 1.86", "Hf 5.41 0.05 2.04", "Hf 2.45 1.04 2.16", "Hf 4.11 3.43 2.75", "Hf 3.42 6.38 3.18", "Hf 1.14 4.17 3.23", "Hf 6.42 7.12 3.79", "Hf 2.59 9.40 4.13", "Hf 6.01 1.66 4.58", "Hf 5.55 10.14 4.60", "Hf 2.99 2.34 5.35", "Hf 5.07 4.68 5.45", "Hf 2.12 5.44 5.89", "Hf 4.28 7.69 6.03", "Hf 7.22 8.37 6.72", "Hf 3.41 10.63 6.87", "Hf 4.74 0.67 7.31", "Hf 0.84 3.01 7.41", "Hf 5.96 5.92 8.16", "Hf 3.80 3.69 8.18", "Hf 2.94 6.66 8.63", "Hf 5.08 8.94 8.97", "Hf 2.69 1.19 9.52", "Hf 2.11 9.69 9.58", "Hf 5.70 1.92 10.00", "Hf 1.38 4.31 10.60", "Hf 4.40 5.30 10.72", "Hf 6.83 7.18 10.90", "Hf 4.05 8.30 11.93", "Hf 3.56 2.82 11.96", "Hf 6.19 10.61 12.00", "Hf 1.51 0.59 12.16", "Hf 5.35 5.95 13.35", "Hf 2.35 5.25 13.51", "Hf 1.42 8.18 13.55", "Hf 6.19 2.95 13.58", "Hf 3.00 1.82 14.61", "Hf 2.26 10.66 14.79", "Hf 5.21 9.67 14.92", "Hf 3.56 7.28 15.51", "Hf 4.25 4.33 15.93", "Hf 6.53 6.54 15.99", "Hf 1.25 3.59 16.55", "Hf 5.08 1.31 16.89", "Hf 1.66 9.04 17.34", "Hf 2.12 0.56 17.35", "Hf 4.67 8.36 18.11", "Hf 2.60 6.02 18.21", "Hf 5.55 5.27 18.64", "Hf 3.39 3.02 18.79", "Hf 0.45 2.33 19.48", "Hf 4.26 0.08 19.63", "Hf 2.93 10.04 20.07", "Hf 6.83 7.70 20.16", "Hf 1.71 4.79 20.92", "Hf 3.87 7.02 20.94", "Hf 4.73 4.05 21.39", "Hf 2.59 1.76 21.72", "Hf 4.98 9.52 22.28", "Hf 5.56 1.02 22.34", "Hf 1.97 8.79 22.76", "Hf 6.29 6.40 23.35", "Hf 3.27 5.40 23.48", "Hf 0.84 3.53 23.66", "Hf 3.62 2.41 24.69", "Hf 4.11 7.89 24.72", "Hf 1.48 0.10 24.76", "Hf 6.16 10.11 24.92"]}, "notes_on_the_results": {"doubts": ["The grains are distorted even in their middles (an atom's neighbours lie up to 0.21 Å from their places), so the two boundaries interact. ", "Its other forms may differ from it only in their grains' thickness.", "56% of the cell's atoms fit neither grain, so this is a wide layer, perhaps of another phase, whose energy needn't be a sharp boundary's and may depend on the cell.", "In r²SCAN and RPBE the cleaved cell is spin-polarised."]}, "run_times": ["search for the boundary's low forms, on the learned potential NEP89 (in LAMMPS) and the learned potential PET-MAD, 2 runs: 392 to 400 s each on 16 vCPUs (AMD EPYC).", "r²SCAN relaxation of the bulk, in our DFT code (2 atoms): 24 s on 16 vCPUs (AMD EPYC).", "r²SCAN relaxation of one form of the boundary, with single points of it and of the perfect crystal, in our DFT code, 3 runs (72 atoms): 1,296 to 1,802 s each on 16 vCPUs (Intel Xeon).", "r²SCAN relaxation of one form of the boundary, with single points of it and of the perfect crystal, in our DFT code (150 atoms): 1,971 s on 32 vCPUs (Intel Xeon).", "r²SCAN relaxation of one form of the boundary, with single points of it and of the perfect crystal, in our DFT code (76 atoms): 31 s on one H100.", "r²SCAN single points of the bicrystal and the perfect crystal, in our DFT code, 3 runs (72 to 76 atoms): 74 to 104 s each on one H100.", "search for the weakest cut, on the learned potential PET-MAD (72 atoms): 44 s on 16 vCPUs (Intel Xeon).", "r²SCAN relaxation and single point of the cleaved cell, in our DFT code, 3 runs (42 to 72 atoms): 139 to 489 s each on one H100.", "PBEsol relaxation of the bulk, in our DFT code (2 atoms): 19 s on 16 vCPUs (AMD EPYC).", "PBEsol single points of the bicrystal and the perfect crystal, in our DFT code (72 atoms): 52 s on one H100.", "PBEsol single point of the cleaved cell, in our DFT code (72 atoms): 34 s on one H100.", "RPBE relaxation of the bulk, in our DFT code (2 atoms): 31 s on 16 vCPUs (Intel Xeon).", "RPBE single points of the bicrystal and the perfect crystal, in our DFT code (72 atoms): 38 s on one H100.", "RPBE single point of the cleaved cell, in our DFT code (72 atoms): 70 s on one H100.", "search for the perfect crystal's weakest flat cut, on the learned potential PET-MAD (42 atoms): 26 s on 8 vCPUs (Intel Xeon)."]}